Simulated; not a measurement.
{"formula": "Rb6TcP4", "space_group": "P6_3mc", "property": "band gap", "method": {"name": "HSE06, without phonons or spin–orbit coupling", "program": "dft", "known_error": "In our tests HSE06 closed several narrow gaps, of up to 0.3 eV, and an optical one of 0.75 eV. A zero can also be false where the real crystal has a lower symmetry."}, "notes": ["The run keeps the crystal's symmetry, so it could miss a gap that needs orbitals or charges to order.", "An atomic sphere holds only a third to three quarters of a 4d or 5d ion's spin."], "caution": "The crystal's structure or ground state is in some doubt; see the notes after the results.", "values": {"band_gap_eV": 0.0, "sizes_of_the_largest_moments_within_atomic_spheres_μB": {"Tc": 0.35}}, "structure": {"cell": {"a": 10.355, "c": 8.169}, "sites": [["Rb", "6c", 0.1426, 0.8574, 0], ["Rb", "6c", 0.4671, 0.5329, 0.3124], ["Tc", "2b", "1/3", "2/3", 0.707], ["P", "2b", "1/3", "2/3", 0.9848], ["P", "6c", 0.2138, 0.7862, 0.6179]], "relaxed_in": "r²SCAN+rVV10", "starting_structure": "a guess, made by putting other elements into another crystal's structure, and relaxing or resizing it with learned potentials"}, "ground_state": {"method": "r²SCAN+rVV10", "program": "dft", "energy_above_hull_meV_per_atom": 0, "band_gap_eV": 0.0, "magnetic_order": "antiferromagnetic", "kind_of_order_is_decided_in_this_method": false}, "notes_on_the_results": {"notes": ["The remaining notes are on the crystal's structure and ground state.", "The magnetic order is undecided, since the lowest states are too close to rank with confidence. DFT often gives a metal weak moments that the real one lacks, so this one's may not be real.", "The ground state's Fermi level lies about 0.2 eV above a gap of about 0.5 eV, with 2 electrons between them for every 22 atoms."]}, "run_times": {"this_property": ["HSE06 single point with band energies (22 atoms, 3×3×3 k-mesh, bands at 5 k-points, spin-polarised): 3.9 min on 32 vCPUs (Intel Xeon)."]}}